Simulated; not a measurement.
{"formula": "Sr4Au9In13", "space_group": "P-6m2", "property": "relaxed structure and formation energy", "method": {"name": "r²SCAN", "program": "our DFT code", "known_error": "On alloys and other crystals with few anions or none in our tests, it missed measured formation enthalpies by 0.05 eV per atom and volumes by 1.5% on average. Its competing phases and elements may have used one too. Put on one zero, their energies agreed within 0.13 meV per atom in nine of ten, but about one magnetic run in fifty ended in another state."}, "notes": ["A learned potential took the relaxation's first steps, and DFT finished it. No distortion of lower symmetry was looked for, except any that an order of spins or orbitals brings, so the crystal may be unstable against one.", "The values with spin–orbit coupling rest on a further run, with no atom moved. All the others leave it out. In our tests on six compounds, our DFT code and VASP differed by 0.01 eV per atom on average in the coupling's effect on the formation energy.", "The hull is built from a list of measured and predicted phases of these elements, in the same method. Most of those were relaxed by a learned potential and then loosely by DFT, which in a few left the potential's cell as it was.", "In our tests the cohesive energies of 22 transition metals missed by 0.4 eV per atom on average, and a compound carries its elements' errors in proportion.", "The states at the Fermi level are averaged over about 0.1 eV.", "A label such as Sr1 counts that element's sites, in the structure's order.", "Our list of phases has no other structure of this formula, so none was compared."], "values": {"formation_energy_eV_per_atom": -0.556, "energy_above_hull_meV_per_atom": 0, "cohesive_energy_eV_per_atom": 3.22, "band_gap_eV": 0.0, "states_at_fermi_level_per_eV_per_atom": 0.41, "unenhanced_sommerfeld_coefficient_mJ_per_K2_per_mol_of_atoms": 0.96, "density_g_per_cm3": 9.54, "volume_Å3_per_atom": 24.2, "magnetic_order": "none", "formation_energy_with_spin_orbit_eV_per_atom": -0.568, "band_gap_with_spin_orbit_eV": 0.0, "states_at_fermi_level_with_spin_orbit_per_eV_per_atom": 0.4, "dimensions_of_bonding": 3, "is_polar": false, "nearest_neighbours_Å": {"Au–In": 2.68, "Sr–Au": 3.41}, "neighbours": {"Sr1": "6 Au at 3.46 Å and 12 In (6 at 3.69 and 6 at 3.91 Å)", "Sr2": "6 Au (2 at 3.41 and 4 at 3.54 Å) and 10 In at 3.59 to 3.97 Å", "Au1": "5 In (1 at 2.68, 2 at 2.80 and 2 at 2.83 Å) and 4 Sr at 3.54 Å", "Au2": "6 In (2 at 2.81 and 4 at 2.93 Å), 2 Sr at 3.41 Å and 2 Au at 3.42 Å", "Au3": "7 In (2 at 2.81, 4 at 2.87 and 1 at 2.90 Å) and 2 Sr at 3.46 Å", "In1": "3 Au at 2.68 Å and 6 Sr at 3.59 Å", "In2": "4 Au (2 at 2.81 and 2 at 2.83 Å), 4 In at 3.23 Å and 4 Sr (2 at 3.69 and 2 at 3.88 Å)", "In3": "5 Au (1 at 2.90 and 4 at 2.93 Å), 6 In (2 at 3.16 and 4 at 3.35 Å) and 2 Sr at 3.97 Å", "In4": "4 Au (1 at 2.80, 1 at 2.81 and 2 at 2.87 Å), 5 In (1 at 3.11, 2 at 3.23 and 2 at 3.35 Å) and 3 Sr (2 at 3.60 and 1 at 3.91 Å)"}, "lowest_mixture_of_other_formulas": [{"formula": "SrAu2In2", "space_group": "Pnma", "share_of_atoms": 0.577, "formation_energy_eV_per_atom": -0.641, "structure_is_from": "the Materials Project"}, {"formula": "AuIn2", "space_group": "Fm-3m", "share_of_atoms": 0.231, "formation_energy_eV_per_atom": -0.312, "structure_is_from": "the Materials Project"}, {"formula": "SrAuIn3", "space_group": "I4mm", "share_of_atoms": 0.192, "formation_energy_eV_per_atom": -0.565, "structure_is_from": "the Materials Project"}], "energy_above_that_mixture_meV_per_atom": -5}, "structure": {"cell": {"a": 12.771, "c": 4.454}, "sites": [["Sr", "1a", 0, 0, 0], ["Sr", "3k", 0.4606, 0.5394, 0.5], ["Au", "3j", 0.2122, 0.7878, 0], ["Au", "3j", 0.5775, 0.4225, 0], ["Au", "3k", 0.8802, 0.1198, 0.5], ["In", "1c", "1/3", "2/3", 0], ["In", "3k", 0.1331, 0.8669, 0.5], ["In", "3k", 0.7493, 0.2507, 0.5], ["In", "6l", 0.3239, 0.0403, 0]], "relaxed_in": "r²SCAN", "before_relaxation": {"source": "a calculated one from the Materials Project", "space_group": "P-6m2", "cell": {"a": 12.732, "c": 4.499}, "sites": [["Sr", "1a", 0, 0, 0], ["Sr", "3k", 0.4605, 0.5395, 0.5], ["Au", "3j", 0.2119, 0.7881, 0], ["Au", "3j", 0.5778, 0.4222, 0], ["Au", "3k", 0.8806, 0.1194, 0.5], ["In", "1c", "1/3", "2/3", 0], ["In", "3k", 0.1341, 0.8659, 0.5], ["In", "3k", 0.7492, 0.2508, 0.5], ["In", "6l", 0.3234, 0.0404, 0]]}}, "notes_on_the_results": {"notes": ["The formation energy is relative to fcc Sr (ferromagnetic in r²SCAN, unlike the real metal; the moments lower it by about 8 meV per atom), fcc Au and tetragonal In.", "The relaxed crystal is itself among the listed phases, one from the Materials Project, and the Materials Project or the COD lists a sample in its space group.", "No lower state came from starting with parallel spins."]}, "run_times": {"relaxation_and_ground_state": ["Our DFT code, r²SCAN single point, 2 runs (26 atoms): 64 s (20 k-points, spin-polarised) and 79 s (72 k-points, light settings) on 4 vCPUs (AMD EPYC).", "Our DFT code, r²SCAN single point, 3 runs (26 atoms): from 36 s (72 k-points, spin-polarised, light settings) to 39 s (176 k-points) on 16 vCPUs (AMD EPYC), summing to 1.9 min.", "Our DFT code, r²SCAN relaxation (26 atoms, 81 k-points, 5 steps): 48 s on 16 vCPUs (AMD EPYC).", "Our DFT code, r²SCAN single point with band energies (26 atoms, 81 k-points, bands at 70 k-points): 89 s on 16 vCPUs (AMD EPYC).", "Our DFT code, r²SCAN single point with density of states (26 atoms, 63 k-points, 504-point k-mesh for the density of states): 52 s on 16 vCPUs (AMD EPYC).", "Our DFT code, r²SCAN+SOC single point with density of states (26 atoms, 63 k-points, 504-point k-mesh for the density of states): 3.4 min on 16 vCPUs (AMD EPYC).", "Together these used 2.4 vCPU-hours."]}}